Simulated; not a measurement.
{"formula": "TiTaC2", "space_group": "R-3m", "property": "relaxed structure and formation energy", "method": {"name": "r²SCAN", "program": "dft", "known_error": "On alloys and other crystals with few anions or none in our tests, it missed measured formation enthalpies by 0.05 eV per atom and volumes by 1.5% on average. Its competing phases and elements may have used any of our builds. Put on one zero, their energies agreed within 0.13 meV per atom in nine of ten, but about one magnetic run in fifty ended in another state."}, "notes": ["A learned potential took the relaxation's first steps, and DFT finished it. No distortion of lower symmetry was looked for, except any that an order of spins or orbitals brings, so the crystal may be unstable against one.", "The values with spin–orbit coupling rest on a further run, with no atom moved. All the others leave it out.", "The hull is built from a list of measured and predicted phases of these elements, in the same method. Most of those were relaxed by a learned potential and then loosely by DFT, which in a few left the potential's cell as it was.", "In our tests the cohesive energies of 22 transition metals missed by 0.4 eV per atom on average, and a compound carries its elements' errors in proportion.", "The states at the Fermi level are averaged over about 0.1 eV.", "The formation energy is relative to ω-Ti (lower in r²SCAN than its usual form), bcc Ta and graphite.", "The relaxed crystal is itself among the listed phases, one from the Materials Project."], "caution": "Some of these results are doubtful; see the notes after them.", "structure": {"cell": {"a": 3.114, "c": 15.209}, "sites": [["Ti", "3a", 0, 0, 0], ["Ta", "3b", 0, 0, 0.5], ["C", "6c", 0, 0, 0.251]], "relaxed_in": "r²SCAN", "before_relaxation": {"source": "a calculated one from the Materials Project", "space_group": "R-3m", "cell": {"a": 3.118, "c": 15.213}, "sites": [["Ti", "3a", 0, 0, 0], ["Ta", "3b", 0, 0, 0.5], ["C", "6c", 0, 0, 0.251]]}}, "values": {"formation_energy_eV_per_atom": -0.896, "energy_above_hull_meV_per_atom": 10, "cohesive_energy_eV_per_atom": 7.86, "band_gap_eV": 0.0, "states_at_fermi_level_per_eV_per_atom": 0.28, "unenhanced_sommerfeld_coefficient_mJ_per_K2_per_mol_of_atoms": 0.67, "density_g_per_cm3": 9.86, "volume_Å3_per_atom": 10.65, "magnetic_order": "none", "formation_energy_with_spin_orbit_eV_per_atom": -0.893, "band_gap_with_spin_orbit_eV": 0.0, "states_at_fermi_level_with_spin_orbit_per_eV_per_atom": 0.28, "dimensions_of_bonding": 3, "is_polar": false, "nearest_neighbours_Å": {"Ti–C": 2.19, "Ta–C": 2.21}, "neighbours": {"Ti": "6 C at 2.19 Å, 6 Ta at 3.11 Å and 6 Ti at 3.11 Å [TiC₆ octahedron]", "Ta": "6 C at 2.21 Å, 6 Ti at 3.11 Å and 6 Ta at 3.11 Å [TaC₆ octahedron]", "C": "3 Ti at 2.19 Å and 3 Ta at 2.21 Å"}, "lowest_mixture_of_other_formulas": [{"formula": "Ti2Ta3C5", "space_group": "C2/m", "share_of_atoms": 0.5, "formation_energy_eV_per_atom": -0.872, "structure_is_from": "our own calculations"}, {"formula": "Ti3Ta2C5", "space_group": "C2/m", "share_of_atoms": 0.5, "formation_energy_eV_per_atom": -0.934, "structure_is_from": "our own calculations"}], "energy_above_that_mixture_meV_per_atom": 7}, "notes_on_the_results": {"notes": ["Through its 6 C, Ti shares edges with 6 Ti and 6 Ta, and corners with 6 Ta. Through its 6 C, Ta shares edges with 6 Ti and 6 Ta, and corners with 6 Ti.", "The crystal lies 10 meV per atom above another structure of this formula, one from our own calculations in space group I4_1/amd. That structure has a formation energy of −0.906 eV per atom and 10.6 Å³ per atom, and is listed with 8 atoms in its primitive cell. On its own mesh of k-points, that structure's gap is zero in r²SCAN.", "No lower state came from starting with parallel spins."]}, "run_times": {"relaxation_and_ground_state": ["The learned potential PET-MAD, first guess at the structure, which DFT may not use (4 atoms): 12 s on 4 vCPUs (Intel Xeon).", "r²SCAN single point, 4 runs (4 atoms): from 3 s (864 k-points, light settings) to 8 s (864 k-points, spin-polarised, light settings) on 4 vCPUs, summing to 22 s.", "r²SCAN relaxation (4 atoms, 864 k-points, 6 steps): 13 s on 4 vCPUs (Intel Xeon Platinum 8375C).", "r²SCAN relaxation (4 atoms, 5,324 k-points, 5 steps): 3 s on one H100 GPU.", "r²SCAN single point with band energies (4 atoms, 1,323 k-points, bands at 522 k-points): 3 s on one H100 GPU.", "r²SCAN single point with density of states (4 atoms, 4,000 k-points): 12 s on 4 vCPUs (Intel Xeon Platinum 8488C).", "r²SCAN+SOC single point with density of states (4 atoms, 4,000 k-points): 10 s on 16 vCPUs (AMD EPYC).", "Together these used 6.6 vCPU-minutes and 6 s of an H100."]}}